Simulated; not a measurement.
{"formula": "CoRhIr", "space_group": "Imm2", "property": "relaxed structure and formation energy", "method": {"name": "r²SCAN", "program": "our DFT code", "known_error": "On magnetic metals in our tests, it missed measured formation enthalpies by 0.08 eV per atom and volumes by 2% on average. Its competing phases and elements may have used any of our builds. Put on one zero, their energies agreed within 0.13 meV per atom in nine of ten, but about one magnetic run in fifty ended in another state."}, "notes": ["A learned potential took the relaxation's first steps, and DFT finished it. No distortion of lower symmetry was looked for, except any that an order of spins or orbitals brings, so the crystal may be unstable against one.", "The values with spin–orbit coupling rest on a further run, with no atom moved and the spins started along c. All the others leave it out. In our tests on six compounds, our DFT code and VASP differed by 0.01 eV per atom on average in the coupling's effect on the formation energy.", "The hull is built from a list of measured and predicted phases of these elements, in the same method. Most of those were relaxed by a learned potential and then loosely by DFT, which in a few left the potential's cell as it was.", "In our tests the cohesive energies of 22 transition metals missed by 0.4 eV per atom on average, and a compound carries its elements' errors in proportion.", "The states at the Fermi level are averaged over about 0.1 eV.", "The formation energy is relative to ferromagnetic fcc Co (lower in r²SCAN than its usual form), fcc Rh and fcc Ir.", "Our list of phases has no other structure of this formula, so none was compared.", "r²SCAN puts the magnetic metals Cr, Fe and Co too low in energy beside many of their compounds, so one that has been made can seem unstable, most of all where that element is among its competing phases. In our tests, the formation energies of CoSb, Co₂P, Zr₂Co, HfCo₂, FeGe, FeSi and Cr₃Si lay about 0.1 to 0.2 eV per atom above measured ones, but those of Pt's alloys with Cr or Fe (CrPt₃, FePt, FePt₃ and Fe₃Pt) lay about as far below.", "r²SCAN can give a metal moments that are too large, or that the real one lacks, and can choose the wrong order."], "caution": "Some of these results are doubtful; see the notes after them.", "values": {"formation_energy_eV_per_atom": 0.061, "energy_above_hull_meV_per_atom": 86, "cohesive_energy_eV_per_atom": 5.7, "band_gap_eV": 0.0, "states_at_fermi_level_per_eV_per_atom": 1.24, "unenhanced_sommerfeld_coefficient_mJ_per_K2_per_mol_of_atoms": 2.91, "density_g_per_cm3": 15.02, "volume_Å3_per_atom": 13.05, "magnetic_order": "ferromagnetic", "kind_of_order_is_decided_in_this_method": false, "net_moment_μB_per_formula_unit": 2.02, "formation_energy_with_spin_orbit_eV_per_atom": 0.05, "band_gap_with_spin_orbit_eV": 0.0, "states_at_fermi_level_with_spin_orbit_per_eV_per_atom": 1.24, "dimensions_of_bonding": 3, "is_polar": true, "nearest_neighbours_Å": {"Rh–Ir": 2.6, "Co–Ir": 2.62}, "neighbours": {"Co": "5 Ir (4 at 2.62 and 1 at 2.68 Å), 5 Rh (1 at 2.63 and 4 at 2.64 Å) and 2 Co at 2.66 Å [cuboctahedron]", "Rh": "5 Ir (1 at 2.60 and 4 at 2.66 Å), 5 Co (1 at 2.63 and 4 at 2.64 Å) and 2 Rh at 2.66 Å [cuboctahedron]", "Ir": "5 Rh (1 at 2.60 and 4 at 2.66 Å), 5 Co (4 at 2.62 and 1 at 2.68 Å) and 2 Ir at 2.66 Å [cuboctahedron]"}, "lowest_mixture_of_other_formulas": [{"formula": "RhIr2", "space_group": "Immm", "share_of_atoms": 0.5, "formation_energy_eV_per_atom": -0.027, "structure_is_from": "Alexandria"}, {"formula": "Co7Rh6", "space_group": "R-3m", "share_of_atoms": 0.361, "formation_energy_eV_per_atom": -0.029, "structure_is_from": "our own calculations"}, {"formula": "Co", "share_of_atoms": 0.139}], "energy_above_that_mixture_meV_per_atom": 86}, "structure": {"cell": {"a": 2.663, "b": 3.715, "c": 7.914}, "sites": [["Co", "2a", 0, 0, 0], ["Rh", "2a", 0, 0, 0.3325], ["Ir", "2a", 0, 0, 0.6613]], "relaxed_in": "r²SCAN", "before_relaxation": {"source": "a calculated one from the Alexandria database", "space_group": "Imm2", "cell": {"a": 2.69, "b": 3.71, "c": 7.966}, "sites": [["Co", "2a", 0, 0, 0], ["Rh", "2a", 0, 0, 0.3311], ["Ir", "2a", 0, 0, 0.6583]]}}, "notes_on_the_results": {"notes": ["The magnetic order is undecided, since the lowest states are too close to rank with confidence."]}, "run_times": {"relaxation_and_ground_state": ["The learned potential PET-OMat, first guess at the structure, which DFT may not use (3 atoms): 6 s on 4 vCPUs (AMD EPYC).", "Our DFT code, r²SCAN single point, 9 runs: from 5 s (3 atoms, 960 k-points, light settings) to 92 s (6 atoms, 480 k-points, spin-polarised, light settings) on 4 vCPUs, summing to 4.8 min.", "Our DFT code, r²SCAN single point, 5 runs (spin-polarised): from 33 s (12 atoms, 256 k-points, light settings) to 49 s (12 atoms, 240 k-points, light settings) on 16 vCPUs (Intel Xeon), summing to 3.4 min.", "Our DFT code, r²SCAN relaxation (3 atoms, 960 k-points, spin-polarised, 6 steps): 50 s on 4 vCPUs (Intel Xeon).", "Our DFT code, r²SCAN relaxation, 3 runs (spin-polarised): from 20 s (6 atoms, 480 k-points, 5 steps) to 66 s (3 atoms, 5,184 k-points, 5 steps) on 16 vCPUs (Intel Xeon), summing to 2.0 min.", "Our DFT code, r²SCAN single point with band energies (3 atoms, 5,184 k-points, bands at 766 k-points, spin-polarised): 43 s on 16 vCPUs (Intel Xeon).", "Our DFT code, r²SCAN single point with density of states (3 atoms, 3,888 k-points, spin-polarised): 43 s on 16 vCPUs (Intel Xeon).", "Our DFT code, r²SCAN+SOC single point with density of states (3 atoms, 3,888 k-points): 58 s on 16 vCPUs (Intel Xeon).", "Together these used 2.5 vCPU-hours."]}}